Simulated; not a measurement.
{"formula": "Sr2SmCu2GaO7", "space_group": "Ima2", "property": "orbital make-up of the electronic states", "method": {"name": "r²SCAN+U (U = 3 eV on Cu), with Löwdin's projections of the states", "program": "our DFT code", "known_error": "In our tests on eleven compounds of Cr to Ni, VASP's U, which acts on other orbitals than our DFT code's, gave the d states 1 to 9 points more of the valence edge, in one made the lowest empty state another band's, and moved the d states' centre up by up to 0.4 eV and the anion's p down by up to 0.6 in the five where those were compared, while another choice of orbitals often changes a share by 10 to 60% of itself."}, "notes": ["Our DFT code projects the states on free atoms' orbitals, made orthogonal by Löwdin's method, and our own script averages over energy, so counts and shares are approximate.", "A shell's centre is the mean energy of the middle 80% of its filled states, over all its element's atoms, and its marks are the means around their 10% and 90% points. Its count includes its share of the bonds, so a formally empty shell has one too.", "What a shell has below the lowest energy that is counted, as in the 2s bands of N, O and F, is left out, so its count can be short.", "Energies are from the valence-band top, and states are counted down to −12 eV, or −17 for Ga 4s. A shell may have gaps between its marks, so its centre is a mean and needn't be a level. Weight in a distant band can pull a mark far out, and the centre too.", "The U lowers the filled states of the shell that it acts on and raises the empty ones, so these figures depend on its size.", "The shares of the highest filled and the lowest empty state are means over any states that are degenerate with them. Those within 0.3 eV can differ, since a flatter band nearby can outweigh that state.", "The rest of the states lies in shells that aren't named, such as most elements' outer s, or in no orbital, as between the atoms. Most metals' empty p shells aren't projected on, so their neighbours' counts and shares take in part of that weight.", "The empty d shell of Sr is projected on for the shares, and not for the counts.", "The d shells of Sr and Sm are wide enough to take in part of the neighbours' states, so their weight in the filled states can be too high.", "The remaining notes are on the crystal's structure and ground state.", "Sm is calculated as trivalent, with its 4f electrons held in the core, so their moment and levels are left out. Its PAW file is pslibrary's, regenerated with an added f projector that was set by agreement with VASP.", "Sm's empty 4f level may really lie below the conduction band, and narrow the gap.", "In our tests on ten oxides and oxychlorides of divalent Cu, the gap in r²SCAN with a U missed measured ones by 0.4 eV on average, and was from 1.0 too narrow to 0.4 too wide.", "r²SCAN+U can choose the wrong magnetic order, or give one to a crystal that really has none."], "caution": "The crystal's structure or ground state is in some doubt; see the notes after the results.", "structure": {"cell": {"a": 22.9, "b": 5.521, "c": 5.42}, "sites": [["Sr", "8c", 0.1516, 0.0168, 0], ["Sm", "4a", 0, 0, 0.0033], ["Cu", "8c", 0.075, 0.5009, 0.0036], ["Ga", "4b", 0.25, 0.5706, 0.9632], ["O", "4b", 0.25, 0.6222, 0.6169], ["O", "8c", 0.0642, 0.2478, 0.2518], ["O", "8c", 0.0667, 0.751, 0.7548], ["O", "8c", 0.1768, 0.0456, 0.5276]], "relaxed_in": "r²SCAN+U (U = 3 eV on Cu)", "starting_structure": "a calculated one from the Materials Project"}, "values": {"filled_shells": {"Sm 5d": {"electrons_per_atom": 1.3, "centre_eV": -3.27, "lower_mark_eV": -5.5, "upper_mark_eV": -1.5}, "Cu 3d": {"electrons_per_atom": 9.2, "centre_eV": -3.72, "lower_mark_eV": -5.5, "upper_mark_eV": -1.4}, "Ga 4s": {"electrons_per_atom": 0.5, "centre_eV": -5.57, "lower_mark_eV": -7.5, "upper_mark_eV": -3.6}, "Ga 4p": {"electrons_per_atom": 0.8, "centre_eV": -3.2, "lower_mark_eV": -4.5, "upper_mark_eV": -1.6}, "O 2p": {"electrons_per_atom": 5.1, "centre_eV": -2.38, "lower_mark_eV": -5.2, "upper_mark_eV": -0.9}}, "shares_within_0.3_eV_of_the_valence_band_top_percent": {"O 2p": 71, "Cu 3d": 24, "Sm 5d": 1, "the rest": 4}, "shares_within_0.3_eV_of_the_conduction_band_bottom_percent": {"Cu 3d": 67, "O 2p": 18, "Sm 5d": 1, "the rest": 14}, "shares_of_the_highest_filled_state_percent": {"O 2p": 74, "Cu 3d": 22, "Sm 5d": 1, "the rest": 3}, "shares_of_the_lowest_empty_state_percent": {"Cu 3d": 70, "O 2p": 14, "Sm 5d": 1, "the rest": 16}}, "ground_state": {"method": "r²SCAN+U", "program": "our DFT code", "energy_above_hull_meV_per_atom": 0, "magnetic_order_without_4f_moments": "antiferromagnetic"}, "notes_on_the_results": {"notes": ["The remaining notes are on the crystal's structure and ground state.", "The electrons with a U may settle in several states, and this is the lowest that a search found in this cell."]}, "run_times": {"this_property": ["Our DFT code, r²SCAN+U single point with density of states, 2 runs (26 atoms, 5×5×5 k-mesh, 11×11×11 k-mesh for the density of states, spin-polarised): 8.7 to 12 min each on 16 vCPUs (AMD EPYC).", "Of these, the runs added for the analysis of the shells (methods run: r²SCAN+U) used 3.1 vCPU-hours.", "Of these, the runs added for the analysis of the band edges (methods run: r²SCAN+U) used 2.3 vCPU-hours.", "A calculation may also rest on runs that weren't added for it."]}}